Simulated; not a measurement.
{"formula": "RbSn", "space_group": "I4_1/acd", "property": "band gap", "method": {"name": "HSE06, without phonons or spin–orbit coupling, but for the values that name the coupling", "program": "dft", "known_error": "In our tests on 150 semiconductors to which it gave 1 to 4 eV, HSE06 missed the measured gap by 0.3 eV on average, and was up to about 1 eV too narrow in ionic ones."}, "notes": ["The change that spin–orbit coupling makes to the gap is from HSE06 made self-consistent with it.", "Coordinates of k are in the reciprocal axes of the conventional cell."], "values": {"band_gap_eV": 1.24, "gap_type": "indirect", "valence_top_at": "Γ", "conduction_bottom_at": "zone-boundary point k = (0.5, 0.5, 0)", "least_direct_gap_eV": 1.32, "least_direct_gap_at": "Γ", "band_gap_with_spin_orbit_eV": 1.23, "least_direct_gap_with_spin_orbit_eV": 1.3}, "structure": {"origin_choice": 2, "cell": {"a": 11.83, "c": 19.377}, "sites": [["Rb", "16e", 0.14, 0, 0.25], ["Rb", "16f", 0.1214, 0.3714, 0.125], ["Sn", "32g", 0.064, 0.1423, 0.4289]], "relaxed_in": "r²SCAN", "starting_structure": "a measured one from the Crystallography Open Database"}, "ground_state": {"method": "r²SCAN", "program": "dft", "energy_above_hull_meV_per_atom": 0, "band_gap_eV": 1.11, "band_gap_with_spin_orbit_eV": 1.09, "magnetic_order": "none"}, "run_times": {"this_property": ["HSE06 single point with band energies (32 atoms, 4 k-points, bands at 3 k-points): 35 s on 32 vCPUs (AMD EPYC).", "HSE06 single point (32 atoms, 4 k-points): 17 s on 32 vCPUs (AMD EPYC).", "HSE06+SOC single point (32 atoms, 4 k-points): 91 s on 32 vCPUs (AMD EPYC).", "Together these used 76 vCPU-minutes."]}}